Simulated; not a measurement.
{"material": "ZrRu₂ on AlGaN₂(000-1)", "family": "contacts to nitride semiconductors", "design": {"semiconductor": "AlGaN2", "face": "(000-1)", "contact": "ZrRu2"}, "name": "ZrRu₂ on AlGaN₂(000-1)", "semiconductor": "AlGaN2", "semiconductor_face": "(000-1)", "contact": "ZrRu2", "contact_structure": "relaxed from COD 1539261", "contact_space_group": "P6_3/mmc", "spin": "none, so any magnetic order is left out", "terminating_element": null, "segregated_element": null, "method": "Periodic cells of alternating semiconductor and contact, each with two interfaces and its own orientation of the contact, which takes the strain. The learned potential PET-MAD chose each cell's endings and arrangement. Our DFT code then relaxed all but the semiconductor's middle in r²SCAN (PAW, 480 eV). A barrier joins r²SCAN's Fermi level to the bulk's HSE06 band edges through the electrostatic potential in that middle, with spin–orbit coupling in the valence edge. It is the named face's, and the interface energy is the mean of that face's and the opposite one's. The interface energy is against the bulk semiconductor and the strained contact, whose strain energy is the learned potential's, at the chemical potentials given, which are in the middle of any range that is left free, and against the pure element for any added atoms. That with no reservoir has each cell at the potentials that favour it least, of those that the two crystals allow with the difference between the two mixed elements held as given. A relaxation has settled once its forces are under 0.12 eV/Å and the next step promises under 0.03 eV, or once they are under 0.35 eV/Å and two steps have gained under 0.03 eV.", "check_against_measurements": {"summary": "This method failed its comparison with measurements on such contacts. Against published electron barriers of 13 contacts on GaN and AlN, it was 1.16 eV off (root mean square), though studies of n-type and p-type layers differ by more than that among themselves. Within one study, the difference between two contacts was 1.00 eV off, which is worse than the 0.42 eV of predicting none. AlGaN₂, BN, most compounds and interface energies are unchecked. That comparison came before the search was made to favour stoichiometric faces, and a rerun of most of its cases was still worse than predicting none. The calculated gaps of GaN and AlN are 3.15 and 5.61 eV, against a measured 3.43 (Liu et al., MRS Proceedings) and 6.02 (Physical Review B 82, 075208, 2010). So these values are this method's, and aren't known to be a real contact's.", "properties": {}}, "notes": ["across this face the ordered alloy is a stack of pure planes, and each face is tried with only three of its four endings, so which parent compound's layer the contact meets, and a surplus of up to a plane, needn't be a preference", "on this polar face the barrier is rough, as the potential's slope in the semiconductor's middle is followed in a straight line to the face", "every interface is clean and at 0 K; the search lets the outer 3 to 4 Å of each crystal mix, which for a reactive metal can take up most or all of the contact, as that may be only 11 Å thick", "the search is short and can miss the lowest arrangement, and the barriers have no image lowering or band bending", "the k-mesh is shifted to leave out the zone's centre, so states at a band's very edge aren't sampled; a negative barrier means that the Fermi level lies in the band, and its size is rough", "VASP supplied the band edges' small steps from the k-mesh to the true extrema, and the spin–orbit shift", "the two mixed elements' chemical potentials differ as the energies of formation of AlN and GaN do, or as nearly as the contact allows", "in choosing the cells, any more or less N than a stoichiometric face has was priced at whichever end of the semiconductor's range of chemical potentials favours it least", "AlGaN₂ is an ordered crystal, which stands for the alloy with equal parts", "the search could add or remove outer atoms, so the element that meets the contact needn't be the one that usually ends this face"], "caution": "Some of these results are doubtful; see the notes after them.", "electron_barrier_eV": 1.29, "hole_barrier_eV": 2.89, "hse06_band_gap_eV": 4.18, "interface_energy_J_per_m2": -1.2, "interface_energy_with_no_reservoir_J_per_m2": 0.36, "values_are": "means over the cells", "cells_without_a_result": 0, "barrier_standard_error_eV": 0.27, "barrier_standard_error_is": "from the 0.27 eV by which such a contact's cells usually scatter", "chemical_potentials_against_the_elements_eV": {"Al": -2.6, "Ga": -0.65, "N": -0.65, "Zr": -0.61, "Ru": -0.3}, "cells": [{"contact_face": "(0001)", "contact_strains_percent": [6.0, 6.0], "area_angstrom2": 25.7, "formula": "Al11Ga12N27Ru16Zr12", "electron_barrier_eV": 1.29, "hole_barrier_eV": 2.89, "interface_energy_J_per_m2": -1.2, "rough_electron_barrier_at_the_opposite_face_eV": 1.59, "k_mesh": [6, 6, 1], "largest_force_eV_per_angstrom": 0.075, "relaxation_settled": true, "thickest_mixed_layer_angstrom": 0.6, "contact_atoms": 28, "contact_atoms_over_3.6_angstrom_from_the_semiconductors": 18, "structure_from_the_learned_potential": {"lattice_angstrom": [[4.718, 2.724, 0.0], [-4.718, 2.724, 0.0], [1.513, 1.029, 39.888]], "species": ["Ru", "Ru", "Ru", "Zr", "N", "Zr", "N", "Zr", "N", "Ga", "N", "N", "N", "Ga", "Ga", "Al", "Al", "Al", "N", "N", "N", "Ga", "Ga", "Ga", "N", "N", "N", "Al", "Al", "Al", "N", "N", "N", "Ga", "Ga", "Ga", "N", "N", "N", "Al", "Al", "Al", "N", "N", "N", "Ga", "Ga", "Ga", "N", "N", "N", "Al", "Al", "Zr", "N", "N", "N", "Zr", "Ru", "Zr", "Ru", "Ru", "Ru", "Zr", "Ru", "Zr", "Ru", "Ru", "Ru", "Zr", "Ru", "Zr", "Ru", "Ru", "Ru", "Zr", "Ru", "Zr"], "cartesian_positions_angstrom": [[0.911, 4.126, -13.094], [3.095, 2.603, -13.09], [0.681, 1.474, -13.092], [-1.57, 2.724, -11.237], [-3.043, 3.548, -9.874], [1.574, 2.725, -10.69], [-0.122, 3.586, -9.873], [0.001, 5.449, -10.798], [3.17, 3.762, -9.872], [-1.564, 0.935, -7.917], [-4.718, 2.722, -7.294], [1.573, 2.722, -7.313], [-1.572, 2.721, -7.245], [-0.029, 3.622, -7.918], [1.596, 0.883, -7.916], [-1.572, 2.723, -5.354], [0.002, -0.0, -5.379], [1.574, 2.722, -5.387], [-3.148, 3.634, -4.817], [-1.573, 0.902, -4.818], [0.005, 3.632, -4.819], [-3.145, 3.632, -2.846], [-1.573, 0.908, -2.846], [0.0, 3.632, -2.846], [-1.573, 2.724, -2.178], [0.0, 0.0, -2.178], [1.573, 2.724, -2.178], [-1.573, 2.724, -0.286], [0.0, 0.0, -0.286], [1.573, 2.724, -0.286], [-3.145, 3.632, 0.286], [-1.573, 0.908, 0.286], [0.0, 3.632, 0.286], [-3.145, 3.632, 2.252], [-1.573, 0.908, 2.252], [0.0, 3.632, 2.252], [-1.573, 2.724, 2.919], [0.0, 0.0, 2.919], [1.573, 2.724, 2.919], [-1.57, 2.728, 4.797], [0.003, -0.002, 4.796], [1.571, 2.724, 4.806], [-3.145, 3.626, 5.394], [-1.568, 0.91, 5.384], [-0.004, 3.635, 5.406], [3.158, 3.641, 7.316], [1.573, 0.894, 7.334], [-0.012, 3.643, 7.358], [-0.008, 0.019, 8.049], [-1.58, 2.711, 8.047], [1.585, 2.721, 7.991], [0.01, 0.051, 9.942], [-1.563, 2.716, 9.936], [1.627, 2.735, 10.128], [-0.137, 3.746, 10.481], [-3.123, 3.457, 10.574], [-1.385, 1.033, 10.726], [-0.098, 3.666, 12.646], [1.565, 1.099, 12.666], [-1.654, 0.924, 13.031], [0.732, 2.393, 14.817], [-3.995, 2.433, 14.718], [-1.666, 3.756, 14.793], [-1.632, 1.076, 16.17], [1.502, 1.033, 16.861], [-0.057, 3.794, 17.225], [-0.166, 1.045, 18.796], [-2.386, 2.331, 18.8], [2.322, 2.478, 18.792], [-0.078, 3.766, 20.303], [1.496, 1.047, 20.813], [-1.65, 1.043, 21.337], [0.672, 2.479, 22.824], [-1.571, 3.764, 22.828], [-4.056, 2.335, 22.827], [-1.646, 1.055, 24.396], [1.5, 1.055, 24.803], [-0.075, 3.775, 25.435]]}, "structure_relaxed_in_r2scan": {"lattice_angstrom": [[4.718, 2.724, 0.0], [-4.718, 2.724, 0.0], [1.505, 1.051, 39.843]], "species": ["Ru", "Ru", "Ru", "Zr", "N", "Zr", "N", "Zr", "N", "Ga", "N", "N", "N", "Ga", "Ga", "Al", "Al", "Al", "N", "N", "N", "Ga", "Ga", "Ga", "N", "N", "N", "Al", "Al", "Al", "N", "N", "N", "Ga", "Ga", "Ga", "N", "N", "N", "Al", "Al", "Al", "N", "N", "N", "Ga", "Ga", "Ga", "N", "N", "N", "Al", "Al", "Zr", "N", "N", "N", "Zr", "Ru", "Zr", "Ru", "Ru", "Ru", "Zr", "Ru", "Zr", "Ru", "Ru", "Ru", "Zr", "Ru", "Zr", "Ru", "Ru", "Ru", "Zr", "Ru", "Zr"], "cartesian_positions_angstrom": [[0.886, 4.093, -13.092], [3.095, 2.634, -13.099], [0.712, 1.464, -13.092], [-1.571, 2.728, -11.293], [-3.047, 3.536, -9.871], [1.573, 2.726, -10.63], [-0.133, 3.596, -9.871], [0.0, 5.452, -10.805], [3.18, 3.768, -9.871], [-1.559, 0.943, -7.937], [-4.718, 2.724, -7.281], [1.573, 2.724, -7.312], [-1.573, 2.724, -7.231], [-0.037, 3.628, -7.937], [1.595, 0.879, -7.937], [-1.573, 2.724, -5.36], [0.0, 0.0, -5.386], [1.572, 2.724, -5.4], [-3.148, 3.637, -4.805], [-1.575, 0.903, -4.805], [0.005, 3.633, -4.805], [-3.145, 3.632, -2.846], [-1.573, 0.908, -2.846], [0.0, 3.632, -2.846], [-1.573, 2.724, -2.178], [0.0, 0.0, -2.178], [1.573, 2.724, -2.178], [-1.573, 2.724, -0.286], [0.0, 0.0, -0.286], [1.573, 2.724, -0.286], [-3.145, 3.632, 0.286], [-1.573, 0.908, 0.286], [0.0, 3.632, 0.286], [-3.145, 3.632, 2.252], [-1.573, 0.908, 2.252], [0.0, 3.632, 2.252], [-1.573, 2.724, 2.919], [0.0, 0.0, 2.919], [1.573, 2.724, 2.919], [-1.572, 2.725, 4.808], [0.002, -0.004, 4.809], [1.57, 2.721, 4.816], [-3.145, 3.625, 5.39], [-1.57, 0.908, 5.374], [-0.003, 3.632, 5.394], [3.154, 3.636, 7.324], [1.576, 0.894, 7.356], [-0.007, 3.636, 7.363], [-0.012, 0.011, 8.025], [-1.569, 2.706, 8.028], [1.584, 2.721, 7.984], [0.006, 0.041, 9.934], [-1.559, 2.723, 9.942], [1.619, 2.731, 10.161], [-0.133, 3.744, 10.488], [-3.13, 3.463, 10.492], [-1.383, 1.035, 10.721], [-0.081, 3.811, 12.69], [1.598, 1.029, 12.667], [-1.578, 1.084, 12.963], [0.732, 2.375, 14.739], [-3.954, 2.466, 14.781], [-1.671, 3.81, 14.814], [-1.663, 1.07, 16.142], [1.485, 1.078, 16.887], [-0.078, 3.792, 17.214], [-0.174, 1.083, 18.79], [-2.391, 2.346, 18.794], [2.343, 2.524, 18.799], [-0.104, 3.786, 20.276], [1.455, 1.061, 20.791], [-1.677, 1.058, 21.324], [0.679, 2.504, 22.793], [-1.551, 3.768, 22.775], [-4.063, 2.352, 22.788], [-1.639, 1.059, 24.36], [1.512, 1.053, 24.76], [-0.075, 3.788, 25.363]]}}], "notes_on_the_results": {"notes": ["in cell 1 one or more of the contact's atoms have at least four N neighbours, as in their nitride, which the mixed layer's thickness can miss; the barrier is that of this reacted interface", "in cell 1 the two interfaces together hold much more N than the semiconductor's formula gives, as the search could add and remove atoms; a real contact with less N to draw on could have another barrier", "a negative interface energy may mean that the two crystals gain by reacting, or may come from where a free chemical potential was put in its range. The barrier is that of the arrangements found, and another search could give a different one", "the search could add or remove atoms at the chemical potentials given, as if from a reservoir, and the interface energy includes what that gained; had the two crystals been their only source, with pure elements left over or the alloy's proportions shifted, the same cells would give 0.36 J/m², or less if those elements reacted in turn"]}, "run_times": ["structure search with the learned potential PET-MAD, 2 runs (78 to 201 atoms): 564 to 1,010 s each on 16 vCPUs (AMD EPYC).", "r²SCAN relaxation in our DFT code (78 atoms): 114 s on 16 vCPUs (AMD EPYC).", "r²SCAN single point in our DFT code (78 atoms): 226 s on 16 vCPUs (AMD EPYC)."]}